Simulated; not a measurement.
{"material": "amorphous SiO₂/largely crystalline HfO₂ with an oxide layer of 75% V and 25% Zr", "family": "dipole layers between amorphous silica and largely crystalline hafnia", "design": {"dopant": "Zr", "codopant": "V", "share": 75}, "added_cations_1e14_per_cm2": {"V": 5.44, "Zr": 1.81}, "method": "Learned potentials made this structure. NEP89 quenched the two films, and PET-MAD relaxed them, and then, with every mass set to 25 u, melted the middle of the stack at 5000 K, held it at 3200 K for 4.5 ps, cooled it to 1400 K in 9 ps and then to 100 K, and relaxed it. r²SCAN at 500 eV (PAW, Γ point, dipole correction) then relaxed it for up to 12 steps, towards 0.12 eV/Å. Atoms tagged 0 stayed where the potentials put them, and those tagged 2 moved as one body. The undoped stacks' and crystalline oxides' values were calculated beforehand in the DFT code, with the same PAW files. A threshold shift is the vacuum step of a blank, which is the same stack with a layer of HfO₂, less this stack's.", "check_against_measurements": "This method missed its check: for six elements, differences between mean shifts were 0.32 V off, where 0.25 was allowed and predicting no change gives 0.44. That supports a large change's direction, and not its size. The other quantities are unchecked. No measured shift was compared for V. No measured shift was compared for Zr.", "limits": "There is no silicon channel, gate metal or fixed charge, and the layer was put at the interface by hand. The potentials have no explicit long-range electrostatics. PET-MAD's energies favour large dipoles more than r²SCAN's do, so it probably exaggerates differences between layers. The slab's free faces can set its gap. The melt's height is fixed by an assumed volume for each oxide, which the added thickness mostly repeats.", "note": "This is one small glass. Its step scatters from glass to glass by 0.6 to 1.2 V, depending on the layer, so only the mean of many is a prediction. A state's shares are as the DFT code divides it among the atoms, and another division would give other shares.", "zero_of_the_shifts": "The blank only adds HfO₂ to HfO₂, which should shift nothing, yet its vacuum step lies 0.26 ± 0.05 V from that of the stack with no layer, for an unknown cause. So the zero of these shifts is unsure by about that much, and those from the blank were mostly more negative than the measured ones. This layer's mean shift is negative from the blank and positive from the stack with no layer, so the calculation doesn't show which way it moves a threshold.", "threshold_shift_of_all_cells_V": {"mean": -0.141, "standard_error": 0.065, "cells": 125, "mean_from_the_stack_with_no_layer": 0.126}, "r2SCAN": {"vacuum_step_hafnia_less_silica_eV": -1.52, "slab_gap_eV": 1.803, "highest_filled_state_shares": {"O": 0.95, "Si": 0.04, "Hf": 0.0, "Zr": 0.0, "V": 0.0}, "lowest_empty_state_shares": {"O": 0.26, "Si": 0.01, "Hf": 0.01, "Zr": 0.0, "V": 0.72}, "threshold_shift_V": -0.039, "largest_force_left_eV_per_angstrom": 0.116, "dopants": {"V": {"effective_coordination_number": 3.78, "oxygen_bond_angstrom": 1.702, "share_of_its_oxygens_on_Si": 0.19, "share_of_its_oxygens_on_Hf": 0.43}, "Zr": {"effective_coordination_number": 5.25, "oxygen_bond_angstrom": 2.099, "share_of_its_oxygens_on_Si": 0.0, "share_of_its_oxygens_on_Hf": 0.83}}, "Si_O_Si_bridges": 45, "oxygens_on_one_Si": 7, "O_O_bonds": 0}, "structure_from_the_learned_potentials": {"cell_angstrom": [10.5, 10.5, 30.0], "elements": "O O Si O O O O Si Si O O Si O O O Si O O Si Si Si O O Si O O O Si O O Si Si O O O O O Si Si O O O Si Si O O Si O O Si O O O O O O O O O Si O Si Si O O O O Si Si O O Si O Hf O Hf O Hf Hf O O Hf Hf O O O O Hf O O O O O O O Hf O Hf O Hf O Hf O O Hf O O Hf O O O Hf O Hf O O O O O Hf O O O Hf O O O O Hf Hf O Hf Hf Hf O O O Hf O O O O O Hf Zr O O V V O O O Zr O O V O V O O V O O O O O O V O O O", "tags": "011101000101001110010010000011001100010010101110111010100001101011110111112211121121222211222112111112122111222222221111121112121221121222211222111111111111111111111111111", "positions_angstrom": [[2.293, 9.936, 7.254], [7.633, 10.42, 10.193], [5.282, 7.728, 11.821], [3.134, 5.102, 11.147], [10.026, 10.475, 7.46], [9.227, 8.448, 11.353], [7.614, 9.796, 6.151], [3.198, 8.731, 6.66], [0.568, 2.601, 8.728], [3.786, 2.515, 13.05], [9.346, 1.275, 5.363], [3.943, 10.205, 11.472], [1.461, 1.271, 8.735], [9.196, 4.045, 5.494], [5.735, 3.902, 11.924], [6.777, 6.336, 9.728], [6.614, 8.653, 11.862], [6.15, 9.936, 8.306], [1.002, 10.329, 8.154], [7.253, 4.014, 11.521], [3.392, 6.002, 7.536], [3.493, 7.612, 7.813], [7.549, 4.982, 10.251], [0.441, 7.893, 5.86], [5.853, 1.203, 6.345], [0.282, 7.858, 7.502], [1.754, 5.787, 7.603], [6.083, 5.442, 6.802], [7.614, 7.716, 9.639], [5.068, 0.436, 10.595], [0.398, 6.431, 8.312], [9.341, 2.633, 6.284], [5.029, 7.211, 13.312], [3.784, 2.945, 10.623], [2.081, 8.043, 5.588], [0.166, 2.857, 7.186], [4.703, 9.292, 6.178], [3.037, 4.134, 9.816], [6.062, 10.117, 6.69], [10.09, 9.16, 5.279], [2.019, 0.11, 18.331], [6.029, 2.026, 8.806], [3.977, 6.288, 14.126], [9.2, 10.286, 6.054], [0.796, 9.525, 9.535], [1.513, 3.766, 9.347], [1.025, 10.114, 11.031], [9.614, 5.577, 7.716], [10.36, 0.716, 11.42], [4.069, 3.949, 12.035], [9.734, 2.501, 9.606], [6.267, 6.156, 8.245], [2.534, 7.041, 14.179], [4.55, 5.86, 6.335], [2.473, 0.302, 11.219], [10.116, 6.56, 5.348], [7.469, 5.895, 6.029], [5.995, 3.833, 6.806], [8.076, 2.392, 7.263], [6.243, 0.525, 9.506], [4.041, 8.61, 11.253], [9.087, 5.544, 6.14], [9.594, 2.126, 11.151], [3.85, 4.76, 8.506], [1.105, 8.709, 11.844], [0.075, 6.513, 12.647], [5.554, 6.535, 10.768], [0.069, 7.515, 11.378], [6.465, 2.39, 7.288], [8.006, 2.531, 11.437], [0.332, 6.722, 9.926], [7.798, 8.88, 10.771], [6.232, 4.618, 20.936], [8.027, 0.525, 20.63], [4.626, 0.509, 22.712], [8.118, 1.771, 24.291], [8.52, 2.233, 19.662], [4.512, 6.038, 20.46], [2.665, 3.392, 19.531], [6.364, 2.922, 24.72], [10.384, 3.227, 12.129], [3.417, 6.292, 17.286], [9.864, 4.357, 23.188], [9.824, 4.626, 21.05], [4.626, 5.759, 22.706], [9.871, 0.48, 24.665], [1.115, 0.514, 22.707], [4.62, 7.018, 24.288], [10.196, 4.76, 14.618], [7.557, 10.247, 18.826], [9.874, 8.172, 24.718], [8.121, 8.487, 22.904], [4.623, 8.486, 22.899], [6.332, 9.747, 21.004], [1.172, 4.942, 19.18], [4.619, 1.771, 24.291], [4.582, 10.129, 19.02], [6.051, 8.687, 19.012], [8.113, 0.14, 12.85], [6.653, 3.207, 19.394], [4.525, 2.257, 19.013], [1.116, 1.772, 24.29], [2.888, 7.071, 20.757], [1.115, 3.238, 22.898], [1.117, 7.022, 24.284], [2.88, 1.856, 20.868], [3.987, 4.937, 18.742], [9.923, 3.683, 19.172], [6.375, 0.481, 24.662], [4.618, 3.233, 22.896], [2.868, 5.729, 24.65], [9.871, 9.609, 23.191], [8.114, 5.764, 22.707], [2.867, 4.352, 23.186], [8.116, 3.238, 22.9], [1.11, 5.762, 22.704], [2.122, 7.938, 17.107], [3.054, 4.547, 21.107], [6.462, 7.152, 20.273], [7.205, 0.64, 17.097], [10.273, 3.412, 17.199], [2.868, 8.169, 24.716], [7.318, 8.278, 17.306], [4.58, 0.746, 20.679], [9.323, 6.806, 18.231], [6.369, 5.729, 24.664], [9.697, 7.217, 20.856], [6.368, 8.171, 24.721], [0.701, 6.51, 14.557], [6.374, 9.604, 23.194], [8.126, 0.514, 22.709], [1.315, 0.479, 20.596], [8.16, 6.028, 20.619], [6.367, 4.356, 23.19], [6.352, 1.81, 20.817], [9.866, 2.923, 24.718], [2.868, 0.48, 24.658], [8.12, 7.019, 24.292], [2.867, 2.921, 24.716], [1.078, 8.437, 19.555], [9.9, 10.296, 20.972], [1.12, 8.489, 22.894], [9.865, 5.73, 24.66], [2.871, 9.605, 23.191], [3.832, 0.972, 17.523], [8.291, 0.158, 15.492], [4.577, 7.391, 18.541], [1.302, 3.574, 16.392], [7.821, 1.041, 14.105], [0.796, 2.291, 19.7], [8.077, 4.718, 12.8], [3.913, 4.829, 13.474], [1.016, 6.375, 20.681], [4.477, 6.19, 15.692], [9.743, 7.432, 15.585], [9.003, 7.906, 17.102], [6.133, 1.569, 14.315], [4.4, 1.324, 14.024], [6.799, 2.471, 17.515], [2.525, 2.798, 17.454], [9.436, 3.871, 13.439], [4.264, 10.385, 13.086], [5.443, 0.028, 16.734], [8.833, 2.5, 14.256], [8.063, 4.684, 19.068], [10.084, 9.312, 17.492], [2.906, 9.893, 21.128], [1.24, 9.047, 18.052], [3.53, 1.202, 15.462], [1.764, 5.336, 16.187], [1.298, 2.753, 15.042]]}, "structure_after_r2SCAN": {"cell_angstrom": [10.5, 10.5, 30.0], "elements": "O O Si O O O O Si Si O O Si O O O Si O O Si Si Si O O Si O O O Si O O Si Si O O O O O Si Si O O O Si Si O O Si O O Si O O O O O O O O O Si O Si Si O O O O Si Si O O Si O Hf O Hf O Hf Hf O O Hf Hf O O O O Hf O O O O O O O Hf O Hf O Hf O Hf O O Hf O O Hf O O O Hf O Hf O O O O O Hf O O O Hf O O O O Hf Hf O Hf Hf Hf O O O Hf O O O O O Hf Zr O O V V O O O Zr O O V O V O O V O O O O O O V O O O", "tags": "011101000101001110010010000011001100010010101110111010100001101011110111112211121121222211222112111112122111222222221111121112121221121222211222111111111111111111111111111", "positions_angstrom": [[2.293, 9.936, 7.254], [7.625, 10.411, 10.204], [5.282, 7.719, 11.837], [3.133, 5.105, 11.143], [10.026, 10.475, 7.46], [9.22, 8.423, 11.365], [7.614, 9.796, 6.151], [3.198, 8.731, 6.66], [0.568, 2.601, 8.728], [3.774, 2.534, 13.06], [9.346, 1.275, 5.363], [3.939, 10.193, 11.473], [1.461, 1.271, 8.735], [9.196, 4.045, 5.494], [5.743, 3.9, 11.938], [6.775, 6.326, 9.733], [6.615, 8.645, 11.877], [6.15, 9.936, 8.306], [1.002, 10.329, 8.154], [7.257, 4.0, 11.518], [3.392, 6.002, 7.536], [3.493, 7.612, 7.813], [7.546, 4.966, 10.244], [0.441, 7.893, 5.86], [5.853, 1.203, 6.345], [0.282, 7.858, 7.502], [1.754, 5.787, 7.603], [6.083, 5.442, 6.802], [7.606, 7.708, 9.65], [5.068, 0.426, 10.601], [0.398, 6.431, 8.312], [9.341, 2.633, 6.284], [5.015, 7.218, 13.332], [3.8, 2.952, 10.622], [2.081, 8.043, 5.588], [0.166, 2.857, 7.186], [4.703, 9.292, 6.178], [3.038, 4.132, 9.818], [6.062, 10.117, 6.69], [10.09, 9.16, 5.279], [1.992, 0.109, 18.312], [6.029, 2.026, 8.806], [3.97, 6.291, 14.155], [9.2, 10.286, 6.054], [0.803, 9.516, 9.528], [1.516, 3.761, 9.35], [1.021, 10.094, 11.028], [9.614, 5.577, 7.716], [10.354, 0.692, 11.416], [4.076, 3.962, 12.034], [9.744, 2.505, 9.622], [6.267, 6.156, 8.245], [2.521, 7.037, 14.218], [4.55, 5.86, 6.335], [2.47, 0.281, 11.209], [10.116, 6.56, 5.348], [7.469, 5.895, 6.029], [5.995, 3.833, 6.806], [8.076, 2.392, 7.263], [6.24, 0.524, 9.509], [4.048, 8.6, 11.252], [9.087, 5.544, 6.14], [9.592, 2.104, 11.16], [3.85, 4.76, 8.506], [1.097, 8.69, 11.839], [0.087, 6.468, 12.626], [5.565, 6.524, 10.788], [0.064, 7.495, 11.377], [6.465, 2.39, 7.288], [8.005, 2.518, 11.434], [0.328, 6.712, 9.922], [7.794, 8.871, 10.782], [6.144, 4.609, 20.987], [7.922, 0.536, 20.666], [4.522, 0.522, 22.756], [8.014, 1.784, 24.335], [8.405, 2.239, 19.666], [4.393, 6.036, 20.497], [2.565, 3.36, 19.584], [6.26, 2.935, 24.764], [10.374, 3.182, 12.174], [3.383, 6.256, 17.31], [9.761, 4.37, 23.233], [9.72, 4.63, 21.097], [4.522, 5.772, 22.751], [9.768, 0.494, 24.709], [1.011, 0.528, 22.752], [4.516, 7.032, 24.332], [10.147, 4.753, 14.657], [7.502, 10.235, 18.858], [9.77, 8.185, 24.762], [8.018, 8.5, 22.949], [4.519, 8.499, 22.944], [6.253, 9.758, 21.047], [1.08, 4.914, 19.256], [4.515, 1.784, 24.335], [4.535, 10.093, 19.049], [6.026, 8.647, 19.039], [8.152, 0.128, 12.878], [6.536, 3.21, 19.43], [4.431, 2.23, 19.076], [1.012, 1.785, 24.334], [2.75, 7.042, 20.714], [1.011, 3.252, 22.942], [1.014, 7.035, 24.329], [2.774, 1.822, 20.902], [3.902, 4.907, 18.782], [9.827, 3.685, 19.2], [6.271, 0.494, 24.707], [4.514, 3.246, 22.94], [2.764, 5.742, 24.694], [9.767, 9.622, 23.236], [8.01, 5.778, 22.752], [2.763, 4.365, 23.23], [8.012, 3.251, 22.944], [1.006, 5.775, 22.749], [2.091, 7.886, 17.237], [2.99, 4.517, 21.151], [6.334, 7.153, 20.376], [7.192, 0.681, 17.157], [10.217, 3.377, 17.241], [2.765, 8.182, 24.76], [7.425, 8.063, 17.512], [4.484, 0.717, 20.713], [9.708, 6.641, 17.94], [6.265, 5.742, 24.708], [9.53, 7.201, 20.703], [6.265, 8.184, 24.766], [0.676, 6.499, 14.537], [6.27, 9.618, 23.238], [8.023, 0.527, 22.754], [1.208, 0.441, 20.633], [7.999, 5.986, 20.679], [6.263, 4.369, 23.235], [6.255, 1.813, 20.851], [9.762, 2.936, 24.762], [2.765, 0.493, 24.702], [8.016, 7.032, 24.336], [2.764, 2.934, 24.76], [0.981, 8.59, 19.663], [9.786, 10.309, 21.042], [1.017, 8.502, 22.938], [9.761, 5.744, 24.704], [2.768, 9.618, 23.235], [3.825, 0.949, 17.554], [8.244, 0.13, 15.536], [4.566, 7.348, 18.539], [1.247, 3.54, 16.428], [7.81, 1.004, 14.138], [0.678, 2.269, 19.747], [8.089, 4.703, 12.792], [3.914, 4.846, 13.47], [0.863, 6.367, 20.698], [4.462, 6.168, 15.718], [9.742, 7.559, 15.421], [9.096, 7.824, 17.05], [6.111, 1.534, 14.296], [4.381, 1.328, 14.023], [6.651, 2.484, 17.543], [2.465, 2.777, 17.492], [9.42, 3.844, 13.472], [4.229, 10.384, 13.092], [5.468, -0.017, 16.805], [8.775, 2.498, 14.298], [7.967, 4.71, 19.09], [10.062, 9.295, 17.491], [2.822, 9.883, 21.173], [1.196, 9.05, 18.106], [3.56, 1.212, 15.491], [1.738, 5.289, 16.208], [1.238, 2.709, 15.077]]}, "run_times": ["melt and quench of 2 cells with the learned potential PET-MAD, 64 runs (171 atoms): 2,370 to 6,006 s each on 4 vCPUs (AMD EPYC, Intel Xeon).", "r²SCAN relaxation, 128 runs (171 atoms): 114 to 1,258 s each on 16 vCPUs (AMD EPYC, Intel Xeon).", "HSE06 single point, 3 runs (171 atoms): 1,173 to 1,382 s each on 16 vCPUs (Intel Xeon)."]}